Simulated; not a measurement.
{"material": "A free film of tetragonal (P4₂/nmc) Hf0.5Zr0.5O2 with (110) faces, 6 layers of cations thick, at its crystal's own lattice, with 4 × (H2O taken up) on each face of the cell", "series": ["A free film of tetragonal (P4₂/nmc) Hf0.5Zr0.5O2 with (110) faces, 6 layers of cations thick, at its crystal's own lattice, with both faces ended alike. What changes is the ending.", "A free film of a compound in the phase tetragonal (P4₂/nmc) with (110) faces, 6 layers of cations thick, at its crystal's own lattice, with 4 × (H2O taken up) on each face of the cell. What changes is the compound.", "A free film of Hf0.5Zr0.5O2 with faces that come from the fluorite cube's {100}, 6 layers of cations thick, at its crystal's own lattice, with 4 × (H2O taken up) on each face of the cell. What changes is the phase and its face.", "A free film of tetragonal (P4₂/nmc) Hf0.5Zr0.5O2 with (110) faces, 6 layers of cations thick, at its crystal's own lattice, with n × (H2O taken up) on each face of the cell. What changes is the number n."], "method": "Plane-wave PAW DFT in VASP 6.6.1, with static nuclei and a 600 eV cutoff, on a neutral periodic film of Hf6Zr6O32H16 with 14 Å of vacuum and a dipole correction. It was cut from the crystal's r²SCAN+rVV10 structure (indexed on a cell of 3.580, 3.580 and 5.181 Å at 90.0°, 90.0° and 90.0°), with a face of 5.062 × 5.181 Å at 90.0°. Hf and Zr fill alternate planes, which cross the film. Energies are on a 2×2 k-mesh that is shifted off Γ. Levels are on a 2×2 one with Γ, which can miss a band's edge, and so are HSE06's energies, as differences from r²SCAN+rVV10's. One-shot HSE06 is HSE06's energy and levels on r²SCAN+rVV10's orbitals, without self-consistency. There is no vibrational energy, substrate or electrode. The learned potential PET-MAD, with an electrostatic term of ours, relaxed 723 arrangements of a face on 1 cut of the crystal, with the inside held, and then 48 whole films. It also relaxed 10 starts made from the forms that like films take at another thickness or strain, in a smaller cell or in a like compound, or from its own with Hf and Zr exchanged. With steps from PET-MAD, r²SCAN+rVV10 relaxed 3 structures, and this is the lowest that keeps the phase. The others ended +0.03 and +0.05 eV from it. No larger cell was searched, and no other phase unless this film or a like one fell into it. Every atom was free, with no symmetry. The other functionals' values are single points on that structure and on its crystal's. By our own marks, a film keeps its phase if at most a twentieth of its middle layers' bonds break, as few are new, and as vectors they lie within 0.3 Å of the crystal's on average, and keep 40% of the differences between their lengths. A bond that moves by over 1.2 Å counts as broken.", "known_errors": ["r²SCAN+rVV10's adsorption energies of water, with no vibrations, against 10 heats measured on oxides' powders: 39% off on average (our mark is 25%), and 10 are too large in size; the changes between them are 59% off (mark 50%), and 26 of 33 go the right way. This missed our marks.", "r²SCAN+rVV10's adsorption energies of water and ammonia, with no vibrations, against 6 from thermal desorption off single faces of TiO2 and MgO: 24% off on average (our mark is 25%), and 5 are too large in size; the changes between them are 40% off (mark 50%), and 6 of 6 go the right way. This met our marks.", "r²SCAN+rVV10's surface energies with water, against 7 measured on powders: 62% off on average (our mark is 25%), and 0 are too large in size; the changes between them are 92% off (mark 50%), and 13 of 17 go the right way. This missed our marks.", "The crystals' ionisation energies in HSE06, one-shot or self-consistent, against 9 from photoemission on oxides and GaN: 7% off on average (our mark is 10%), and 3 are too large in size; the changes between them are 71% off (mark 50%), and 24 of 27 go the right way. This missed our marks.", "A search with twice the effort, from another seed, found a lower form, by over 0.02 J/m², in 3 of 34 films with an ending or moved ions that keep their phase. The largest gain was 0.09 J/m², or 8% of their mean surface energy.", "The records give the forms so found, but a film with no such start may have missed as much.", "With hydrogen on the faces, the levels depend on which of several nearly tied arrangements is lowest. In 33 of our first 94 watered films with several forms, those within 0.1 eV of each other differed by over 0.5 eV in the vacuum's step, and by up to 1.9 eV, or 30% of an ionisation energy.", "In PBEsol, Quantum ESPRESSO's energies for each area differ from VASP's by 1.1% on average, in 82 of our bare films.", "On average over the 306 of our bare Hf0.5Zr0.5O2 films that had both, one-shot HSE06 differs from self-consistent HSE06 by 0.2% in the energy for each area, +0.05 eV (+0.6%) in the ionisation energy and +0.13 eV (+2.4%) in the gap."], "doubts": ["Some of these results are doubtful; see the notes after them."], "thickness_at_the_crystal's_density_nm": 1.52, "r²SCAN+rVV10_phase": "Of the 48 bonds that its middle has as cut, it has broken 0, and it has made 0 new. As vectors they lie 0.02 Å from the crystal's, and have 98% of the differences between their lengths. The coordination there is 6.8. So it keeps its phase.", "energies": {"about": "The film's energy over that of its crystal and the gases, for the area of its two faces, so it's their mean. The cell takes up 8 H2O, as free molecules at 0 K.", "surface_energy_J_per_m2": {"r²SCAN+rVV10": -1.174, "r²SCAN": -1.071, "PBEsol": -1.191, "LDA": -1.891, "one-shot HSE06": -0.779, "HSE06": -0.792}, "the_compound's_usual_phase": "monoclinic (P2₁/c)", "the_film's_energy_over_that_phase's_crystal_and_the_gases_meV_per_cation": {"r²SCAN+rVV10": -225.4, "r²SCAN": -178.0, "PBEsol": -218.2, "LDA": -431.2, "one-shot HSE06": -86.5, "HSE06": -91.2}, "its_own_crystal's_part_of_that_meV_per_cation": {"r²SCAN+rVV10": 94.9, "r²SCAN": 114.1, "PBEsol": 106.6, "LDA": 84.7, "one-shot HSE06": 125.9, "HSE06": 124.8}, "coverage": "15.25 × (H2O taken up) per nm²", "energy_of_the_change_from_the_bare_film_eV": {"for": "each (H2O taken up)", "r²SCAN+rVV10": -1.378, "r²SCAN": -1.224, "PBEsol": -1.249, "LDA": -1.669, "one-shot HSE06": -1.06, "HSE06": -1.065, "methods_agree_on_the_sign": "yes"}}, "r²SCAN+rVV10_stress": {"about": "The film's stress beyond its crystal's, as the mean of its two faces. It's positive where a face would shrink, and x is along the cell's first axis.", "surface_stress_N_per_m": {"xx": -0.72, "yy": 0.47, "xy": 0.01}}, "levels_eV": {"the_top's_vacuum_over_the_bottom's": {"r²SCAN+rVV10": -0.01, "r²SCAN": -0.01, "PBEsol": -0.01, "LDA": -0.01, "HSE06": -0.01}, "about_the_edges": "Against the vacuum beside each face. The film's own edges are its last filled and first empty levels, wherever in the film they lie. The crystal's edges are those of the bulk, placed by the mean potential at the middle layers' cations, so they leave out surface states and confinement.", "the_film's_own_edges": {"r²SCAN+rVV10": {"top": {"ionisation_energy": 6.55, "electron_affinity": 1.74}, "bottom": {"ionisation_energy": 6.56, "electron_affinity": 1.75}, "gap": 4.81}, "one-shot HSE06": {"top": {"ionisation_energy": 7.33, "electron_affinity": 1.22}, "bottom": {"ionisation_energy": 7.34, "electron_affinity": 1.23}, "gap": 6.11}, "HSE06": {"top": {"ionisation_energy": 7.33, "electron_affinity": 1.35}, "bottom": {"ionisation_energy": 7.35, "electron_affinity": 1.36}, "gap": 5.99}}, "the_crystal's_edges": {"r²SCAN+rVV10": {"top": {"ionisation_energy": 6.7, "electron_affinity": 1.89}, "bottom": {"ionisation_energy": 6.71, "electron_affinity": 1.9}, "gap": 4.81}, "one-shot HSE06": {"top": {"ionisation_energy": 7.4, "electron_affinity": 1.37}, "bottom": {"ionisation_energy": 7.42, "electron_affinity": 1.39}, "gap": 6.03}, "HSE06": {"top": {"ionisation_energy": 7.43, "electron_affinity": 1.49}, "bottom": {"ionisation_energy": 7.44, "electron_affinity": 1.5}, "gap": 5.94}}, "change_in_the_crystal's_ionisation_energy_from_the_bare_film_as_the_faces'_mean": {"r²SCAN+rVV10": -1.47, "one-shot HSE06": -1.46, "HSE06": -1.46, "methods_agree_on_the_sign": "yes"}}, "r²SCAN+rVV10_structure": {"about": "Coordinations are Hoppe's effective ones, with their weighted bond lengths. An anion's charge is Bader's, with its hydrogens'. A face's anions are those down to 1.2 Å under its outer layer of cations.", "space_group_within_0.05_A": "P2_1", "its_cut_leaves_two_like_faces": true, "the_crystal": {"coordination": 6.7, "bond_A": 2.15, "bader_charge_e": 2.68, "anions": ["8 O on 4 cations at 2.22 Å, -1.34 e"]}, "layers_of_cations_from_the_top": {"coordination": [7.7, 6.3, 6.8, 6.8, 6.3, 7.7], "bond_A": [2.194, 2.129, 2.155, 2.155, 2.129, 2.194], "bader_charge_e": [2.71, 2.67, 2.68, 2.68, 2.67, 2.71]}, "spacings_between_them_A": [2.533, 2.525, 2.535, 2.525, 2.533], "their_changes_from_the_crystal's_percent": [0.1, -0.3, 0.1, -0.3, 0.1], "each_face's_anions_and_any_foreign_ones_inside": {"top": ["1 O on 4 cations at 2.22 Å, -1.33 e", "4 OH on 2 cations at 2.21 Å, -0.68 e", "2 OH2 on 0 cations, -0.00 e"], "bottom": ["1 O on 4 cations at 2.22 Å, -1.33 e", "4 OH on 2 cations at 2.21 Å, -0.68 e", "2 OH2 on 0 cations, -0.00 e"]}, "cell_A": [[5.062, 0.0, 0.0], [0.0, 5.181, 0.0], [0.0, 0.0, 34.6]], "fractional_positions": {"H": "0.1054 0.3093 0.7981; 0.4183 0.3182 0.7977; 0.7442 0.9877 0.7861; 0.7710 0.2335 0.7616; 0.2148 0.6677 0.7443; 0.2893 0.2375 0.7425; 0.5445 0.9607 0.7192; 0.9585 0.4676 0.7187; 0.4582 0.5287 0.2814; 0.0443 0.0356 0.2808; 0.7889 0.7585 0.2576; 0.7147 0.3286 0.2557; 0.2709 0.7617 0.2384; 0.2439 0.0069 0.2137; 0.9182 0.6763 0.2024; 0.6053 0.6853 0.2019", "O": "0.7569 0.1725 0.7889; 0.2584 0.4025 0.7882; 0.1894 0.6723 0.7166; 0.8193 0.3328 0.7162; 0.3244 0.1779 0.7161; 0.6855 0.8293 0.7153; 0.2740 0.7942 0.6483; 0.2377 0.2969 0.6469; 0.7360 0.2057 0.6468; 0.7742 0.7023 0.6462; 0.2496 0.6983 0.5736; 0.2553 0.2008 0.5730; 0.7552 0.2979 0.5729; 0.7472 0.7955 0.5726; 0.2533 0.7965 0.5003; 0.2526 0.3006 0.5001; 0.7526 0.6972 0.4999; 0.7533 0.2014 0.4997; 0.2471 0.2024 0.4274; 0.2552 0.6999 0.4272; 0.7553 0.7970 0.4270; 0.7496 0.2994 0.4265; 0.2741 0.2947 0.3538; 0.2357 0.7913 0.3532; 0.7374 0.7000 0.3531; 0.7738 0.2026 0.3517; 0.1852 0.1670 0.2848; 0.8242 0.8183 0.2840; 0.3191 0.6635 0.2838; 0.6892 0.3240 0.2834; 0.7582 0.5922 0.2118; 0.2567 0.8220 0.2111", "Zr": "0.0000 0.0011 0.6832; 0.5018 0.9980 0.6099; 0.0011 0.9988 0.5366; 0.5012 0.9992 0.4635; 0.0020 0.9996 0.3902; 0.5000 0.9955 0.3169", "Hf": "0.5072 0.5035 0.6825; 0.0032 0.4949 0.6094; 0.5023 0.5002 0.5367; 0.0022 0.4976 0.4633; 0.5029 0.5025 0.3907; 0.0068 0.4930 0.3176"}}, "notes_on_the_results": {"doubts": ["The bare film that its change counts from is only metastable, 0.64 J/m² over one that has left the phase, in r²SCAN+rVV10.", "Some of its molecules are on no cation, and can turn at little cost, so its levels and the vacuum's step are those of just one of many nearly tied arrangements."]}, "run_times": ["a crystal's r²SCAN+rVV10 relaxation in VASP, with steps from PET-MAD, 2 runs (12 atoms): 246 to 255 s each on 16 vCPUs (AMD EPYC).", "a search of the faces with the learned potential PET-MAD, 5 runs (36 to 60 atoms): 218 to 600 s each on 16 vCPUs (AMD EPYC, Intel Xeon).", "a film's r²SCAN+rVV10 relaxation in VASP, with steps from PET-MAD, 6 runs (36 to 60 atoms): 412 to 1,205 s each on 16 vCPUs (AMD EPYC, Intel Xeon).", "relaxations with the learned potential PET-MAD, 7 runs (36 to 60 atoms): 33 to 80 s each on 8 vCPUs (AMD EPYC, Intel Xeon).", "a film's single points in VASP, in r²SCAN+rVV10, r²SCAN, PBEsol and the LDA, with Bader's charges by critic2, 2 runs (36 to 60 atoms): 572 to 1,188 s each on 16 vCPUs (AMD EPYC).", "a film's one-shot HSE06 single point in VASP, after one in r²SCAN+rVV10, 2 runs (36 to 60 atoms): 319 to 665 s each on 16 vCPUs (AMD EPYC, Intel Xeon).", "a film's HSE06 single point in VASP, after one in r²SCAN+rVV10, 2 runs (36 to 60 atoms): 3,234 to 5,361 s each on 32 vCPUs (AMD EPYC).", "a crystal's single points in VASP, in r²SCAN+rVV10, r²SCAN, PBEsol and the LDA, with Bader's charges by critic2 (12 atoms): 136 s on 8 vCPUs (Intel Xeon).", "a crystal's one-shot HSE06 single point in VASP, after one in r²SCAN+rVV10, 3 runs (12 atoms): 97 to 210 s each on 8 vCPUs (AMD EPYC).", "a crystal's HSE06 single point in VASP, after one in r²SCAN+rVV10 (12 atoms): 750 s on 16 vCPUs (AMD EPYC).", "a crystal's single points in VASP, in r²SCAN+rVV10, r²SCAN, PBEsol and the LDA, with Bader's charges by critic2, 2 runs (12 atoms): 192 to 322 s each on 16 vCPUs (AMD EPYC).", "a crystal's HSE06 single point in VASP, after one in r²SCAN+rVV10, 2 runs (12 atoms): 929 to 1,123 s each on 32 vCPUs (AMD EPYC).", "a molecule's r²SCAN+rVV10 relaxation in VASP, and its single points in the other functionals (3 atoms): 457 s on 16 vCPUs (AMD EPYC)."]}